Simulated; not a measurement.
{"formula": "Sc4SbAsSe2", "space_group": "P2/m", "property": "Bader charges", "method": {"name": "r²SCAN, with Bader's analysis of the density", "program": "our DFT code", "known_error": "In our tests on over 100 crystals, our DFT code's and VASP's mean charges of an element differed by 0.01 e in the median, and by about 0.3 e at most, in perchlorates, where our DFT code's match a calculation with all the electrons."}, "notes": ["Sites are numbered by element in the order of the structure's list, and are given only where an element's atoms differ by 0.05 e or more.", "A Bader charge is not an oxidation state: in a salt it's usually smaller, and in an alloy it also counts how the atoms share the space.", "Our own script averages the atoms' charges, and gives any maximum of the density on a bond between two like atoms of a non-metal or metalloid to those atoms.", "Electrons between the atoms, as in an electride, count as an atom's unless the density has a maximum there.", "The values leave out spin–orbit coupling."], "structure": {"cell": {"a": 6.826, "b": 3.935, "c": 6.857, "beta": 109.33}, "sites": [["Sc", "2m", 0.2433, 0, 0.7349], ["Sc", "2n", 0.2529, 0.5, 0.2656], ["Sb", "1a", 0, 0, 0], ["As", "1f", 0, 0.5, 0.5], ["Se", "1e", 0.5, 0.5, 0], ["Se", "1g", 0.5, 0, 0.5]], "relaxed_in": "r²SCAN", "starting_structure": "a calculated one from the Alexandria database"}, "values": {"mean_charges_e": {"Sc": 1.62, "Sb": -1.63, "As": -1.84, "Se": -1.49}, "charges_of_unlike_sites_e": {"Se1": -1.45, "Se2": -1.53}, "mean_basin_volumes_Å3": {"Sc": 11.6, "Sb": 35.4, "As": 30.9, "Se": 30.5}}, "ground_state": {"method": "r²SCAN", "program": "our DFT code", "energy_above_hull_meV_per_atom": 40, "magnetic_order": "none"}, "run_times": {"this_property": ["Our DFT code, r²SCAN single point with Bader charges (8 atoms, 490 k-points): 14 s on 16 vCPUs (Intel Xeon)."]}}